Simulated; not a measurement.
{"formula": "Rb5Au4", "space_group": "P2_1/c", "property": "relaxed structure and formation energy", "method": {"name": "r²SCAN", "program": "our DFT code", "known_error": "On alloys and other crystals with few anions or none in our tests, it missed measured formation enthalpies by 0.05 eV per atom and volumes by 1.5% on average. Its competing phases and elements may have used any of our builds. Put on one zero, their energies agreed within 0.13 meV per atom in nine of ten, but about one magnetic run in fifty ended in another state."}, "notes": ["A learned potential took the relaxation's first steps, and DFT finished it. No distortion of lower symmetry was looked for, except any that an order of spins or orbitals brings, so the crystal may be unstable against one.", "The values with spin–orbit coupling rest on a further run, with no atom moved. All the others leave it out. In our tests on six compounds, our DFT code and VASP differed by 0.01 eV per atom on average in the coupling's effect on the formation energy.", "The hull is built from a list of measured and predicted phases of these elements, in the same method. Most of those were relaxed by a learned potential and then loosely by DFT, which in a few left the potential's cell as it was.", "In our tests the cohesive energies of 22 transition metals missed by 0.4 eV per atom on average, and a compound carries its elements' errors in proportion.", "The states at the Fermi level are averaged over about 0.1 eV.", "A label such as Rb1 counts that element's sites, in the structure's order.", "The formation energy is relative to bcc Rb and fcc Au."], "structure": {"cell": {"a": 9.093, "b": 9.076, "c": 8.807, "beta": 106.63}, "sites": [["Rb", "2a", 0, 0, 0], ["Rb", "4e", 0.2573, 0.1771, 0.7481], ["Rb", "4e", 0.3039, 0.6803, 0.9207], ["Au", "4e", 0.0063, 0.6141, 0.114], ["Au", "4e", 0.4212, 0.0267, 0.1173]], "relaxed_in": "r²SCAN", "before_relaxation": {"source": "a guess, made by putting other elements into another crystal's structure, and relaxing or resizing it with learned potentials", "space_group": "P2_1/c", "cell": {"a": 8.992, "b": 9.023, "c": 8.754, "beta": 106.65}, "sites": [["Rb", "2a", 0, 0, 0], ["Rb", "4e", 0.2546, 0.1788, 0.7482], ["Rb", "4e", 0.3046, 0.6779, 0.9221], ["Au", "4e", 0.0091, 0.6142, 0.1134], ["Au", "4e", 0.4227, 0.0267, 0.1186]]}}, "values": {"formation_energy_eV_per_atom": -0.299, "energy_above_hull_meV_per_atom": 0, "cohesive_energy_eV_per_atom": 2.24, "band_gap_eV": 0.0, "states_at_fermi_level_per_eV_per_atom": 0.5, "unenhanced_sommerfeld_coefficient_mJ_per_K2_per_mol_of_atoms": 1.17, "density_g_per_cm3": 5.79, "volume_Å3_per_atom": 38.69, "magnetic_order": "none", "formation_energy_with_spin_orbit_eV_per_atom": -0.26, "band_gap_with_spin_orbit_eV": 0.0, "states_at_fermi_level_with_spin_orbit_per_eV_per_atom": 0.51, "dimensions_of_bonding": 3, "is_polar": false, "nearest_neighbours_Å": {"Au–Au": 2.86, "Rb–Au": 3.38}, "neighbours": {"Rb1": "6 Au (2 at 3.57, 2 at 3.64 and 2 at 3.68 Å) and 8 Rb (4 at 3.99, 2 at 4.20 and 2 at 4.26 Å)", "Rb2": "6 Au at 3.38 to 3.53 Å and 4 Rb (2 at 3.99, 1 at 4.41 and 1 at 4.44 Å)", "Rb3": "7 Au (6 at 3.60 to 3.83 and 1 at 4.35 Å) and 4 Rb at 4.20 to 4.44 Å", "Au1": "1 Au at 2.86 Å and 8 Rb at 3.44 to 3.83 Å", "Au2": "1 Au at 2.87 Å and 8 Rb (7 at 3.38 to 3.73 and 1 at 4.35 Å)"}, "lowest_mixture_of_other_formulas": [{"formula": "RbAu", "space_group": "Cmcm", "share_of_atoms": 0.556, "formation_energy_eV_per_atom": -0.326, "structure_is_from": "Alexandria"}, {"formula": "Rb5Au3", "space_group": "P4/ncc", "share_of_atoms": 0.444, "formation_energy_eV_per_atom": -0.255, "structure_is_from": "Alexandria"}], "energy_above_that_mixture_meV_per_atom": -4}, "notes_on_the_results": {"notes": ["The RbAu in the mixture lies 24 meV per atom below a measured form, which is in space group Pm-3m (COD 1517938).", "Another structure of this formula, one from OQMD in space group C2/m, lies 6 meV per atom above the crystal.", "The relaxed crystal is itself among the listed phases, one built by analogy with a form of Cs₂Rb₃Au₄.", "No lower state came from starting with parallel spins."]}, "run_times": {"relaxation_and_ground_state": ["The learned potential PET-MAD, first guess at the structure, which DFT may not use (18 atoms): 10 s on 4 vCPUs (Intel Xeon).", "Our DFT code, r²SCAN single point (18 atoms, 16 k-points, spin-polarised): 45 s on 4 vCPUs (Intel Xeon).", "Our DFT code, r²SCAN single point, 3 runs (18 atoms, 48 k-points, light settings): from 10 s to 22 s (spin-polarised) on 16 vCPUs (Intel Xeon), summing to 50 s.", "Our DFT code, r²SCAN relaxation, 2 runs (18 atoms): 37 s (150 k-points, 2 steps) and 89 s (60 k-points, 7 steps) on 16 vCPUs (Intel Xeon).", "Our DFT code, r²SCAN single point with band energies (18 atoms, 72 k-points, bands at 120 k-points): 68 s on 16 vCPUs (Intel Xeon).", "Our DFT code, r²SCAN single point with density of states (18 atoms, 36 k-points, 288-point k-mesh for the density of states): 17 s on 16 vCPUs (AMD EPYC).", "Our DFT code, r²SCAN+SOC single point with density of states (18 atoms, 36 k-points, 288-point k-mesh for the density of states): 1.9 min on 16 vCPUs (Intel Xeon).", "Together these used 1.7 vCPU-hours."]}}